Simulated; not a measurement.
{"material": "amorphous Mg₀.₈B₀.₂O₀.₈N₀.₂ on Ge", "family": "amorphous insulators on silicon, germanium and other cubic channels", "design": {"channel": "Ge", "host": "Mg", "guest": "B", "share": 0.2, "nitrogen": 0.2}, "what": "one periodic stack of amorphous Mg₀.₈B₀.₂O₀.₈N₀.₂ and Ge(001), with two interfaces", "formula": "Mg68B17Ge88N21O78", "method": "A stack is periodic, with two abrupt interfaces on Ge(001), and has no native oxide, interlayer, hydrogen or fixed charge. The insulator has just enough extra anions to take the electrons of the faces' cut bonds. The insulator was melted and quenched between the faces by the learned potential PET-MAD, with every mass set to 25 u, under restraints that keep the channel whole, its back bonds free of anions, the anions apart and the film unpolarised. Then r²SCAN relaxed it for up to about eight steps at one k-point, with the channel's inner planes held, and lined up the two sides by the potentials at their atoms. The insulator's edges are medians over 6 cells of the glass alone, which PET-MAD quenched and r²SCAN relaxed. They are from PBE0 with 1/ε∞ of exact exchange, in one snapshot of PET-MAD's zero-point and 300 K vibrations. The channel's edges are HSE06's at r²SCAN's lattice, with the valence edge raised as spin–orbit coupling raises r²SCAN's. The code is our DFT code, but for the channel's lattice and spin–orbit shift and the glass's ε∞, which are VASP's.", "check_against_measurements": {"summary": "This method failed its check, against internal photoemission from one group on 12 channels and photoemission from seven groups on silicon. Between channels, a change in the insulator's conduction edge over the channel's valence edge was 0.68 eV off (root mean square), where 0.5 was allowed and predicting no change gives 0.70. A change of insulator was 0.69 eV off for electrons, against 0.64, and 0.87 for holes, against 0.92. Without silica, both were about twice as far off as predicting no change. Against internal photoemission, the conduction edges of insulators other than silica lay 0.5 eV too low on silicon, on average, and 0.5 eV too high on germanium. Barriers for holes were 0.7 eV too high on average, and Al₂O₃'s and HfO₂'s on silicon 0.9 to 2.3 eV too high. Nine of the alloy channels weren't compared, SiGe among them. The channel's gap, which the barrier for electrons subtracts, is unchecked, as are the density, the permittivity and the bonds.", "properties": {}}, "caveats": ["The potential feels no long-range field, and it sets where the ions near the interface end up, and so the interface's dipole. Melting eight pairs again in r²SCAN moved their mean barriers by up to 0.7 eV, and the standard errors leave that out.", "A stack has a gap if r²SCAN gives it over 0.3 eV at its one k-point. The others are averaged in, and the mean is unsound if they are the majority.", "By our own rule, a cell is partly crystallised if its cations' strongest Bragg peak is over half a perfect crystal's. Glassy ones have 0.15 to 0.4 of it, and some lie between.", "The hybrid's gaps of these glasses can miss those of real films by about 2 eV either way. Silica's is 9.9 eV against a measured 8.9 (Afanas'ev and Stesmans, 2000)."], "this_stack": {"electron_barrier_ev": 2.225, "hole_barrier_ev": 2.196, "r2scan_gap_at_one_k_point_ev": 0.356}, "mean_of_all_stacks": {"electron_barrier_ev": null, "hole_barrier_ev": null, "percent_with_a_gap": 40.0}, "partly_crystallised": false, "strongest_bragg_peak_of_the_cations": 0.142, "mean_atom_of_the_channel_faces": {"bonds_to_insulator_anions": 1.938, "bonds_to_insulator_cations": 0.188, "bonds_along_the_face": 0.0, "share_with_under_four_bonds": 0.125}, "largest_force_left_ev_angstrom": 0.542, "quench_ps": 14.7, "structure_from_learned_potential": {"lattice_angstrom": [[11.361, 0.0, 0.0], [0.0, 11.361, 0.0], [0.0, 0.0, 33.135]], "sites_fractional": [["Ge", 0.0169, 0.0095, 0.4124], ["Ge", 0.2161, 0.2431, 0.4301], ["Ge", 0.9873, 0.4926, 0.423], ["Ge", 0.2944, 0.7811, 0.4342], ["Ge", 0.5063, 0.9867, 0.4253], ["Ge", 0.7719, 0.3127, 0.4453], ["Ge", 0.5211, 0.5211, 0.4308], ["Ge", 0.7433, 0.7246, 0.442], ["Ge", 0.1214, 0.3772, 0.3819], ["Ge", 0.3776, 0.1334, 0.39], ["Ge", 0.1481, 0.8681, 0.3829], ["Ge", 0.3839, 0.6317, 0.388], ["Ge", 0.6363, 0.3808, 0.3894], ["Ge", 0.8576, 0.1406, 0.3906], ["Ge", 0.6413, 0.8619, 0.3885], ["Ge", 0.8698, 0.6346, 0.3866], ["Ge", 0.9934, 0.2461, 0.3432], ["Ge", 0.2611, 0.0075, 0.3427], ["Ge", 0.0036, 0.7506, 0.3437], ["Ge", 0.2543, 0.5056, 0.3444], ["Ge", 0.5047, 0.2553, 0.346], ["Ge", 0.7509, 0.0027, 0.3452], ["Ge", 0.506, 0.7524, 0.3436], ["Ge", 0.7523, 0.5043, 0.3434], ["Ge", 0.125, 0.125, 0.3], ["Ge", 0.375, 0.375, 0.3], ["Ge", 0.125, 0.625, 0.3], ["Ge", 0.375, 0.875, 0.3], ["Ge", 0.625, 0.125, 0.3], ["Ge", 0.875, 0.375, 0.3], ["Ge", 0.625, 0.625, 0.3], ["Ge", 0.875, 0.875, 0.3], ["Ge", 0.0, 0.0, 0.2571], ["Ge", 0.25, 0.25, 0.2571], ["Ge", 0.0, 0.5, 0.2571], ["Ge", 0.25, 0.75, 0.2571], ["Ge", 0.5, 0.0, 0.2571], ["Ge", 0.75, 0.25, 0.2571], ["Ge", 0.5, 0.5, 0.2571], ["Ge", 0.75, 0.75, 0.2571], ["Ge", 0.125, 0.375, 0.2143], ["Ge", 0.375, 0.125, 0.2143], ["Ge", 0.125, 0.875, 0.2143], ["Ge", 0.375, 0.625, 0.2143], ["Ge", 0.625, 0.375, 0.2143], ["Ge", 0.875, 0.125, 0.2143], ["Ge", 0.625, 0.875, 0.2143], ["Ge", 0.875, 0.625, 0.2143], ["Ge", 0.0, 0.25, 0.1714], ["Ge", 0.25, 0.0, 0.1714], ["Ge", 0.0, 0.75, 0.1714], ["Ge", 0.25, 0.5, 0.1714], ["Ge", 0.5, 0.25, 0.1714], ["Ge", 0.75, 0.0, 0.1714], ["Ge", 0.5, 0.75, 0.1714], ["Ge", 0.75, 0.5, 0.1714], ["Ge", 0.125, 0.125, 0.1286], ["Ge", 0.375, 0.375, 0.1286], ["Ge", 0.125, 0.625, 0.1286], ["Ge", 0.375, 0.875, 0.1286], ["Ge", 0.625, 0.125, 0.1286], ["Ge", 0.875, 0.375, 0.1286], ["Ge", 0.625, 0.625, 0.1286], ["Ge", 0.875, 0.875, 0.1286], ["Ge", 0.0041, 0.0018, 0.0835], ["Ge", 0.2463, 0.2507, 0.086], ["Ge", 0.9993, 0.502, 0.0865], ["Ge", 0.2454, 0.7564, 0.0846], ["Ge", 0.5041, 0.0004, 0.0849], ["Ge", 0.752, 0.2436, 0.0852], ["Ge", 0.4951, 0.5097, 0.0866], ["Ge", 0.7497, 0.7473, 0.0847], ["Ge", 0.1205, 0.3783, 0.0446], ["Ge", 0.3834, 0.1361, 0.0446], ["Ge", 0.1344, 0.8859, 0.0371], ["Ge", 0.3753, 0.6412, 0.0426], ["Ge", 0.6151, 0.3719, 0.0491], ["Ge", 0.8818, 0.1235, 0.0393], ["Ge", 0.6343, 0.8785, 0.0412], ["Ge", 0.8778, 0.6227, 0.0417], ["Ge", 0.9825, 0.2773, 0.997], ["Ge", 0.2829, 0.0098, 0.9965], ["Ge", 0.9733, 0.781, 0.0033], ["Ge", 0.2624, 0.4937, 0.0061], ["Ge", 0.4771, 0.2864, 0.9992], ["Ge", 0.7749, 0.9784, 0.9958], ["Ge", 0.4858, 0.7841, 0.9973], ["Ge", 0.7526, 0.4746, 0.0069], ["N", 0.897, 0.4083, 0.4606], ["O", 0.8786, 0.7451, 0.5921], ["O", 0.9766, 0.6182, 0.6844], ["N", 0.2161, 0.2726, 0.4862], ["Mg", 0.4317, 0.4176, 0.8027], ["N", 0.0685, 0.3777, 0.7087], ["N", 0.8862, 0.0499, 0.5226], ["O", 0.6919, 0.8927, 0.7701], ["B", 0.644, 0.9538, 0.5737], ["O", 0.4597, 0.0779, 0.8912], ["O", 0.372, 0.9195, 0.5469], ["Mg", 0.1625, 0.3416, 0.8662], ["O", 0.2687, 0.0978, 0.9531], ["Mg", 0.259, 0.0965, 0.8872], ["Mg", 0.4696, 0.0707, 0.6661], ["Mg", 0.1775, 0.5776, 0.8279], ["O", 0.7572, 0.5428, 0.5474], ["O", 0.5061, 0.3471, 0.5505], ["O", 0.5283, 0.2957, 0.8358], ["N", 0.8193, 0.7346, 0.4897], ["O", 0.5396, 0.0315, 0.8263], ["O", 0.8657, 0.7546, 0.8512], ["N", 0.9127, 0.1084, 0.6002], ["Mg", 0.802, 0.0306, 0.6491], ["O", 0.8417, 0.4204, 0.7662], ["Mg", 0.5638, 0.7077, 0.893], ["O", 0.664, 0.7013, 0.8319], ["O", 0.2376, 0.1245, 0.8265], ["Mg", 0.7138, 0.5797, 0.6682], ["B", 0.7971, 0.2518, 0.882], ["Mg", 0.1045, 0.4187, 0.4965], ["Mg", 0.3816, 0.3064, 0.7217], ["Mg", 0.9052, 0.5701, 0.5874], ["Mg", 0.9627, 0.5188, 0.7325], ["O", 0.3933, 0.8986, 0.452], ["N", 0.1055, 0.5159, 0.8805], ["B", 0.5841, 0.6338, 0.8055], ["O", 0.6023, 0.509, 0.706], ["O", 0.6285, 0.4877, 0.6225], ["B", 0.1084, 0.5208, 0.5638], ["O", 0.6746, 0.5117, 0.9628], ["Mg", 0.2214, 0.6254, 0.9191], ["O", 0.2901, 0.2694, 0.8953], ["B", 0.3918, 0.7463, 0.6595], ["B", 0.7294, 0.4176, 0.6167], ["Mg", 0.3551, 0.5844, 0.5104], ["Mg", 0.7355, 0.8851, 0.7154], ["O", 0.9146, 0.2221, 0.7748], ["Mg", 0.5666, 0.2019, 0.5849], ["O", 0.6824, 0.9575, 0.6119], ["Mg", 0.1279, 0.6956, 0.6745], ["B", 0.1576, 0.8552, 0.9095], ["Mg", 0.8898, 0.7666, 0.6551], ["N", 0.6857, 0.2768, 0.4897], ["Mg", 0.0953, 0.1438, 0.6049], ["Mg", 0.7935, 0.7871, 0.7963], ["B", 0.4006, 0.5674, 0.8686], ["N", 0.5049, 0.2478, 0.6843], ["Mg", 0.3042, 0.3444, 0.5489], ["O", 0.7141, 0.3094, 0.5956], ["O", 0.0845, 0.5562, 0.4594], ["Mg", 0.3725, 0.8363, 0.9192], ["O", 0.6893, 0.0631, 0.9614], ["N", 0.5891, 0.5132, 0.7975], ["O", 0.7327, 0.692, 0.9016], ["N", 0.4383, 0.7367, 0.698], ["Mg", 0.1832, 0.4141, 0.7565], ["Mg", 0.5293, 0.8741, 0.7866], ["O", 0.9366, 0.5908, 0.9264], ["N", 0.3658, 0.3928, 0.9807], ["O", 0.8973, 0.6745, 0.7698], ["Mg", 0.3193, 0.8502, 0.7263], ["O", 0.7902, 0.1924, 0.847], ["O", 0.5883, 0.0308, 0.4682], ["O", 0.0702, 0.8348, 0.6469], ["O", 0.4345, 0.1264, 0.6108], ["Mg", 0.7233, 0.2413, 0.9516], ["Mg", 0.2238, 0.8898, 0.5206], ["O", 0.8374, 0.3507, 0.9848], ["O", 0.8789, 0.9214, 0.6864], ["O", 0.4983, 0.7043, 0.7891], ["O", 0.0045, 0.5325, 0.5365], ["B", 0.0179, 0.5489, 0.9036], ["Mg", 0.0185, 0.8416, 0.8444], ["N", 0.055, 0.2554, 0.9493], ["N", 0.0935, 0.54, 0.6052], ["O", 0.6267, 0.6183, 0.4539], ["Mg", 0.5008, 0.4916, 0.5835], ["Mg", 0.5187, 0.0747, 0.9481], ["O", 0.7223, 0.7471, 0.6736], ["O", 0.1446, 0.745, 0.821], ["O", 0.7328, 0.3479, 0.8935], ["Mg", 0.3871, 0.0748, 0.797], ["N", 0.3113, 0.2012, 0.7632], ["Mg", 0.0337, 0.8494, 0.5892], ["B", 0.1208, 0.3045, 0.6792], ["B", 0.8953, 0.0798, 0.562], ["O", 0.4915, 0.7266, 0.9485], ["O", 0.4453, 0.4647, 0.4744], ["O", 0.0725, 0.8123, 0.5321], ["O", 0.3844, 0.4356, 0.6231], ["O", 0.3489, 0.6815, 0.879], ["Mg", 0.2431, 0.1136, 0.7132], ["O", 0.423, 0.6289, 0.5627], ["Mg", 0.9536, 0.1367, 0.8265], ["O", 0.0884, 0.0632, 0.729], ["O", 0.2375, 0.9189, 0.8848], ["Mg", 0.9667, 0.1867, 0.7184], ["N", 0.8373, 0.4515, 0.6339], ["Mg", 0.0076, 0.4702, 0.6532], ["Mg", 0.7461, 0.7243, 0.5498], ["Mg", 0.5211, 0.4155, 0.6643], ["O", 0.6188, 0.8467, 0.5547], ["O", 0.2806, 0.7043, 0.6447], ["N", 0.5422, 0.2602, 0.9493], ["O", 0.1883, 0.3242, 0.8084], ["O", 0.2037, 0.0656, 0.511], ["Mg", 0.3101, 0.0688, 0.5736], ["O", 0.1472, 0.7958, 0.7251], ["Mg", 0.4832, 0.9986, 0.5132], ["O", 0.4961, 0.8775, 0.8756], ["Mg", 0.3011, 0.8132, 0.8324], ["N", 0.2154, 0.5015, 0.5396], ["Mg", 0.7762, 0.5216, 0.9148], ["B", 0.2436, 0.2201, 0.7988], ["N", 0.3397, 0.9141, 0.7833], ["O", 0.4147, 0.9272, 0.9755], ["Mg", 0.2408, 0.8958, 0.6378], ["B", 0.5026, 0.9934, 0.8644], ["Mg", 0.5925, 0.8469, 0.6566], ["Mg", 0.4595, 0.2641, 0.889], ["Mg", 0.66, 0.174, 0.7047], ["O", 0.866, 0.2068, 0.9148], ["O", 0.1683, 0.9856, 0.5943], ["N", 0.8662, 0.8598, 0.9737], ["N", 0.5062, 0.5283, 0.8874], ["B", 0.2703, 0.1628, 0.5014], ["O", 0.0389, 0.2168, 0.8758], ["Mg", 0.2771, 0.5674, 0.6046], ["B", 0.7688, 0.6712, 0.8598], ["Mg", 0.8723, 0.2638, 0.6329], ["O", 0.0962, 0.1372, 0.4346], ["Mg", 0.1103, 0.6622, 0.5052], ["Mg", 0.2394, 0.2748, 0.9504], ["O", 0.2651, 0.7296, 0.4851], ["Mg", 0.9285, 0.8695, 0.503], ["O", 0.2377, 0.2618, 0.6801], ["O", 0.0077, 0.9442, 0.4602], ["O", 0.2342, 0.2284, 0.583], ["Mg", 0.0426, 0.0909, 0.4907], ["Mg", 0.8838, 0.7753, 0.9164], ["O", 0.1802, 0.5455, 0.9665], ["Mg", 0.3413, 0.2662, 0.6312], ["O", 0.6234, 0.0016, 0.6877], ["Mg", 0.6937, 0.3838, 0.5396], ["Mg", 0.6412, 0.18, 0.8158], ["Mg", 0.8607, 0.5535, 0.5], ["O", 0.3337, 0.5091, 0.8401], ["Mg", 0.9077, 0.5437, 0.8082], ["B", 0.8252, 0.2978, 0.7692], ["O", 0.3576, 0.4582, 0.7488], ["Mg", 0.5125, 0.4687, 0.9444], ["O", 0.6188, 0.058, 0.5514], ["O", 0.0786, 0.5366, 0.7808], ["Mg", 0.0685, 0.7127, 0.768], ["O", 0.2116, 0.7887, 0.9386], ["Mg", 0.6689, 0.4372, 0.7526], ["Mg", 0.4711, 0.6003, 0.7368], ["B", 0.9911, 0.2247, 0.9138], ["O", 0.315, 0.9861, 0.6831], ["O", 0.3909, 0.1599, 0.5084], ["O", 0.7983, 0.5461, 0.8544], ["O", 0.0401, 0.8502, 0.9026], ["O", 0.0109, 0.9818, 0.814], ["Mg", 0.1575, 0.9946, 0.784], ["Mg", 0.0433, 0.9193, 0.7], ["O", 0.0502, 0.2641, 0.6471], ["Mg", 0.4574, 0.7925, 0.5716], ["O", 0.4424, 0.8217, 0.6292], ["Mg", 0.6312, 0.4395, 0.8509], ["Mg", 0.5014, 0.3014, 0.4929], ["O", 0.8217, 0.1808, 0.6824], ["O", 0.707, 0.2604, 0.7638], ["Mg", 0.7172, 0.1005, 0.5019]]}, "structure_after_r2scan": {"lattice_angstrom": [[11.361, 0.0, 0.0], [0.0, 11.361, 0.0], [0.0, 0.0, 33.135]], "sites_fractional": [["Ge", 0.0136, 0.0086, 0.4111], ["Ge", 0.2163, 0.2372, 0.4271], ["Ge", 0.9872, 0.4863, 0.4219], ["Ge", 0.2943, 0.781, 0.4334], ["Ge", 0.5047, 0.9844, 0.4225], ["Ge", 0.766, 0.3112, 0.4431], ["Ge", 0.5204, 0.5215, 0.429], ["Ge", 0.7455, 0.7214, 0.4403], ["Ge", 0.1218, 0.374, 0.381], ["Ge", 0.3773, 0.1307, 0.3887], ["Ge", 0.1457, 0.8689, 0.3831], ["Ge", 0.3823, 0.6321, 0.3874], ["Ge", 0.6341, 0.3813, 0.3881], ["Ge", 0.8557, 0.1379, 0.3896], ["Ge", 0.6414, 0.8613, 0.3874], ["Ge", 0.8727, 0.631, 0.3864], ["Ge", 0.9925, 0.2443, 0.3424], ["Ge", 0.2596, 0.0055, 0.342], ["Ge", 0.0033, 0.7502, 0.3432], ["Ge", 0.2532, 0.5051, 0.3436], ["Ge", 0.5041, 0.2544, 0.3449], ["Ge", 0.7502, 0.0018, 0.3437], ["Ge", 0.5055, 0.7514, 0.3427], ["Ge", 0.7522, 0.5043, 0.3426], ["Ge", 0.125, 0.125, 0.3], ["Ge", 0.375, 0.375, 0.3], ["Ge", 0.125, 0.625, 0.3], ["Ge", 0.375, 0.875, 0.3], ["Ge", 0.625, 0.125, 0.3], ["Ge", 0.875, 0.375, 0.3], ["Ge", 0.625, 0.625, 0.3], ["Ge", 0.875, 0.875, 0.3], ["Ge", 0.0, 0.0, 0.2571], ["Ge", 0.25, 0.25, 0.2571], ["Ge", 0.0, 0.5, 0.2571], ["Ge", 0.25, 0.75, 0.2571], ["Ge", 0.5, 0.0, 0.2571], ["Ge", 0.75, 0.25, 0.2571], ["Ge", 0.5, 0.5, 0.2571], ["Ge", 0.75, 0.75, 0.2571], ["Ge", 0.125, 0.375, 0.2143], ["Ge", 0.375, 0.125, 0.2143], ["Ge", 0.125, 0.875, 0.2143], ["Ge", 0.375, 0.625, 0.2143], ["Ge", 0.625, 0.375, 0.2143], ["Ge", 0.875, 0.125, 0.2143], ["Ge", 0.625, 0.875, 0.2143], ["Ge", 0.875, 0.625, 0.2143], ["Ge", 0.0, 0.25, 0.1714], ["Ge", 0.25, 0.0, 0.1714], ["Ge", 0.0, 0.75, 0.1714], ["Ge", 0.25, 0.5, 0.1714], ["Ge", 0.5, 0.25, 0.1714], ["Ge", 0.75, 0.0, 0.1714], ["Ge", 0.5, 0.75, 0.1714], ["Ge", 0.75, 0.5, 0.1714], ["Ge", 0.125, 0.125, 0.1286], ["Ge", 0.375, 0.375, 0.1286], ["Ge", 0.125, 0.625, 0.1286], ["Ge", 0.375, 0.875, 0.1286], ["Ge", 0.625, 0.125, 0.1286], ["Ge", 0.875, 0.375, 0.1286], ["Ge", 0.625, 0.625, 0.1286], ["Ge", 0.875, 0.875, 0.1286], ["Ge", 0.0026, 0.0012, 0.0844], ["Ge", 0.2433, 0.2532, 0.0866], ["Ge", 0.9976, 0.5013, 0.0862], ["Ge", 0.248, 0.7517, 0.0846], ["Ge", 0.5038, 0.9985, 0.0854], ["Ge", 0.751, 0.2428, 0.0852], ["Ge", 0.4948, 0.5081, 0.086], ["Ge", 0.7491, 0.7475, 0.0842], ["Ge", 0.115, 0.3754, 0.0435], ["Ge", 0.3765, 0.1318, 0.0468], ["Ge", 0.1295, 0.8785, 0.0389], ["Ge", 0.3717, 0.6326, 0.0399], ["Ge", 0.6069, 0.363, 0.0483], ["Ge", 0.8805, 0.1214, 0.0394], ["Ge", 0.63, 0.875, 0.0402], ["Ge", 0.8694, 0.6129, 0.0402], ["Ge", 0.9753, 0.2746, 0.9956], ["Ge", 0.2708, 0.0071, 0.0005], ["Ge", 0.963, 0.778, 0.005], ["Ge", 0.257, 0.484, 0.0037], ["Ge", 0.466, 0.2733, 0.9991], ["Ge", 0.7762, 0.974, 0.9969], ["Ge", 0.4791, 0.7824, 0.9952], ["Ge", 0.739, 0.4666, 0.0052], ["N", 0.8887, 0.4076, 0.4576], ["O", 0.8724, 0.7325, 0.5935], ["O", 0.0016, 0.6179, 0.6885], ["N", 0.2264, 0.2741, 0.4811], ["Mg", 0.4174, 0.3865, 0.8009], ["N", 0.0633, 0.3661, 0.7085], ["N", 0.8826, 0.0489, 0.5219], ["O", 0.6769, 0.8802, 0.7694], ["B", 0.6492, 0.9548, 0.5703], ["O", 0.4677, 0.0323, 0.8979], ["O", 0.3724, 0.9183, 0.5476], ["Mg", 0.1788, 0.3492, 0.8617], ["O", 0.2427, 0.0791, 0.9556], ["Mg", 0.1875, 0.093, 0.8782], ["Mg", 0.4718, 0.0617, 0.666], ["Mg", 0.1707, 0.582, 0.8291], ["O", 0.7589, 0.5352, 0.5461], ["O", 0.5146, 0.3453, 0.5504], ["O", 0.5135, 0.2709, 0.8384], ["N", 0.8201, 0.7294, 0.4886], ["O", 0.53, 0.0199, 0.8282], ["O", 0.8461, 0.7452, 0.8506], ["N", 0.9208, 0.113, 0.5986], ["Mg", 0.8134, 0.0356, 0.6473], ["O", 0.8298, 0.4102, 0.7641], ["Mg", 0.5404, 0.6931, 0.8911], ["O", 0.6473, 0.6833, 0.8301], ["O", 0.2164, 0.1, 0.8198], ["Mg", 0.7041, 0.577, 0.6687], ["B", 0.7863, 0.2445, 0.8809], ["Mg", 0.127, 0.4202, 0.4951], ["Mg", 0.375, 0.3015, 0.7204], ["Mg", 0.9052, 0.5611, 0.5863], ["Mg", 0.9585, 0.5054, 0.732], ["O", 0.3948, 0.8965, 0.4502], ["N", 0.0905, 0.5076, 0.8795], ["B", 0.5703, 0.6116, 0.8033], ["O", 0.5897, 0.5071, 0.7058], ["O", 0.6307, 0.4824, 0.6232], ["B", 0.1107, 0.5236, 0.5623], ["O", 0.6579, 0.4953, 0.9608], ["Mg", 0.211, 0.6258, 0.9181], ["O", 0.2758, 0.2397, 0.8927], ["B", 0.3858, 0.7387, 0.6545], ["B", 0.7347, 0.4161, 0.6174], ["Mg", 0.3604, 0.5846, 0.5083], ["Mg", 0.7293, 0.884, 0.7154], ["O", 0.9007, 0.2124, 0.7733], ["Mg", 0.5777, 0.1966, 0.5844], ["O", 0.7, 0.9692, 0.6068], ["Mg", 0.1548, 0.7006, 0.6777], ["B", 0.1449, 0.8483, 0.9081], ["Mg", 0.8975, 0.7548, 0.6597], ["N", 0.6807, 0.2728, 0.4873], ["Mg", 0.102, 0.1477, 0.6018], ["Mg", 0.7758, 0.7703, 0.7951], ["B", 0.3741, 0.5404, 0.8661], ["N", 0.4992, 0.2452, 0.6818], ["Mg", 0.3203, 0.3608, 0.5614], ["O", 0.7228, 0.3084, 0.5953], ["O", 0.0843, 0.5516, 0.4581], ["Mg", 0.361, 0.8743, 0.9202], ["O", 0.6958, 0.0581, 0.9615], ["N", 0.5723, 0.4889, 0.7995], ["O", 0.7127, 0.6775, 0.9004], ["N", 0.3708, 0.7015, 0.6943], ["Mg", 0.1732, 0.4056, 0.7575], ["Mg", 0.5177, 0.853, 0.7894], ["O", 0.9221, 0.5776, 0.9268], ["N", 0.3534, 0.3754, 0.9788], ["O", 0.8824, 0.6606, 0.7687], ["Mg", 0.3132, 0.8436, 0.7258], ["O", 0.7829, 0.1875, 0.8454], ["O", 0.587, 0.0258, 0.4655], ["O", 0.0708, 0.8324, 0.6475], ["O", 0.4472, 0.1193, 0.6106], ["Mg", 0.7159, 0.2364, 0.9509], ["Mg", 0.2053, 0.913, 0.5352], ["O", 0.8291, 0.3463, 0.9836], ["O", 0.874, 0.9188, 0.6854], ["O", 0.494, 0.6827, 0.7825], ["O", 0.0087, 0.5302, 0.5346], ["B", 0.0045, 0.5368, 0.9038], ["Mg", 0.9996, 0.8303, 0.8431], ["N", 0.0457, 0.2509, 0.9477], ["N", 0.0936, 0.548, 0.6034], ["O", 0.623, 0.6231, 0.4509], ["Mg", 0.5133, 0.4956, 0.5815], ["Mg", 0.5264, 0.0576, 0.9531], ["O", 0.7261, 0.7416, 0.6745], ["O", 0.1303, 0.7468, 0.8174], ["O", 0.7158, 0.3358, 0.8935], ["Mg", 0.3766, 0.0597, 0.7966], ["N", 0.3164, 0.1973, 0.7642], ["Mg", 0.0264, 0.813, 0.5904], ["B", 0.121, 0.2999, 0.6779], ["B", 0.8978, 0.081, 0.5609], ["O", 0.4808, 0.7519, 0.9436], ["O", 0.4487, 0.4649, 0.473], ["O", 0.0682, 0.8091, 0.5328], ["O", 0.3837, 0.4317, 0.6171], ["O", 0.3121, 0.6514, 0.869], ["Mg", 0.2432, 0.1068, 0.7143], ["O", 0.4328, 0.6277, 0.5596], ["Mg", 0.9466, 0.1266, 0.8233], ["O", 0.0847, 0.0646, 0.727], ["O", 0.2144, 0.9193, 0.8823], ["Mg", 0.9672, 0.1919, 0.7187], ["N", 0.8408, 0.4537, 0.6352], ["Mg", 0.0172, 0.4749, 0.6529], ["Mg", 0.7445, 0.7164, 0.5486], ["Mg", 0.5169, 0.4137, 0.6627], ["O", 0.621, 0.8423, 0.5566], ["O", 0.2829, 0.7333, 0.628], ["N", 0.5311, 0.241, 0.9492], ["O", 0.1614, 0.2985, 0.805], ["O", 0.1954, 0.0762, 0.5116], ["Mg", 0.3256, 0.0769, 0.5722], ["O", 0.1341, 0.8135, 0.7296], ["Mg", 0.4762, 0.9914, 0.5093], ["O", 0.4622, 0.8491, 0.8648], ["Mg", 0.2913, 0.808, 0.833], ["N", 0.2219, 0.5036, 0.5399], ["Mg", 0.7632, 0.5093, 0.9134], ["B", 0.2287, 0.2016, 0.7955], ["N", 0.3375, 0.8988, 0.782], ["O", 0.4071, 0.9305, 0.981], ["Mg", 0.2303, 0.9032, 0.6362], ["B", 0.4922, 0.967, 0.8634], ["Mg", 0.6303, 0.8544, 0.6454], ["Mg", 0.4447, 0.2176, 0.8896], ["Mg", 0.6596, 0.1749, 0.702], ["O", 0.8582, 0.2051, 0.9133], ["O", 0.176, 0.9897, 0.5903], ["N", 0.8586, 0.85, 0.9735], ["N", 0.4799, 0.5175, 0.8874], ["B", 0.2701, 0.1666, 0.5005], ["O", 0.0348, 0.1852, 0.8763], ["Mg", 0.2794, 0.5769, 0.5999], ["B", 0.7512, 0.6573, 0.8587], ["Mg", 0.8804, 0.2669, 0.6319], ["O", 0.0932, 0.1358, 0.4329], ["Mg", 0.1115, 0.6653, 0.5024], ["Mg", 0.2292, 0.2542, 0.9487], ["O", 0.2677, 0.7177, 0.4816], ["Mg", 0.9251, 0.8692, 0.5027], ["O", 0.2375, 0.2554, 0.6804], ["O", 0.0009, 0.9436, 0.459], ["O", 0.2465, 0.2283, 0.5847], ["Mg", 0.0365, 0.0917, 0.4887], ["Mg", 0.8672, 0.7598, 0.9153], ["O", 0.1758, 0.5395, 0.9643], ["Mg", 0.3513, 0.256, 0.6341], ["O", 0.6286, 0.9996, 0.6837], ["Mg", 0.6969, 0.3758, 0.538], ["Mg", 0.632, 0.1664, 0.8151], ["Mg", 0.8651, 0.5483, 0.4988], ["O", 0.3101, 0.4642, 0.8406], ["Mg", 0.8978, 0.5312, 0.808], ["B", 0.8117, 0.2881, 0.7675], ["O", 0.3438, 0.448, 0.7487], ["Mg", 0.4978, 0.4384, 0.941], ["O", 0.6157, 0.0535, 0.5474], ["O", 0.0702, 0.529, 0.7818], ["Mg", 0.0528, 0.7029, 0.7649], ["O", 0.21, 0.79, 0.9366], ["Mg", 0.6553, 0.43, 0.7524], ["Mg", 0.4451, 0.5882, 0.7337], ["B", 0.9833, 0.2123, 0.9128], ["O", 0.3157, 0.9816, 0.6816], ["O", 0.3898, 0.1543, 0.5088], ["O", 0.7871, 0.5344, 0.8537], ["O", 0.0282, 0.8285, 0.9015], ["O", 0.9939, 0.9684, 0.8113], ["Mg", 0.1413, 0.9564, 0.7796], ["Mg", 0.0363, 0.9235, 0.6986], ["O", 0.0576, 0.2711, 0.643], ["Mg", 0.4553, 0.7903, 0.5739], ["O", 0.479, 0.7919, 0.6333], ["Mg", 0.6061, 0.4193, 0.8528], ["Mg", 0.4952, 0.2996, 0.4928], ["O", 0.8239, 0.1838, 0.6809], ["O", 0.6937, 0.2505, 0.7618], ["Mg", 0.7146, 0.0976, 0.4989]]}, "definitions": "The barrier for holes is the channel's valence edge less the insulator's, and that for electrons is the insulator's conduction edge less the channel's. By our own rule, the glass's valence edge passes over one filled level for every 20 anions, which in oxides usually puts it 0.2 to 0.7 eV under the highest, and with nitrogen can put it further. Its conduction edge passes over up to as many empty levels that are spread over fewer than ten atoms.", "notes_on_the_results": {"why_null": "Most of this design's stacks have no gap, so charge can cross their interfaces and pin the line-up. The mean barriers are left null, as are those of each stack with no gap."}, "run_times": ["r²SCAN and HSE06 on the channel's crystal in our DFT code (8 atoms): 44 s on 16 vCPUs (Intel Xeon).", "melt, quench and vibrations of the glass with PET-MAD, 6 runs (140 atoms): 2,367 to 2,577 s each on 4 vCPUs (AMD EPYC).", "r²SCAN relaxation of the glass in our DFT code, 6 runs (140 atoms): 240 to 1,076 s each on 16 vCPUs (Intel Xeon).", "levels of the glass in our DFT code, once with HSE06 and twice with dielectric-dependent PBE0, 6 runs (140 atoms): 317 to 1,332 s each on 16 vCPUs (AMD EPYC, Intel Xeon).", "melt and quench of the insulator on the channel with PET-MAD, 10 runs (272 atoms): 751 to 1,370 s each on 16 vCPUs (AMD EPYC, Intel Xeon).", "r²SCAN relaxation of the stack in our DFT code, 10 runs (272 atoms): 506 to 1,845 s each on 16 vCPUs (AMD EPYC, Intel Xeon)."]}